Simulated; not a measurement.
{"series": "Crystals of Ga with 3 ligands bound by 1 Cl, 1 ligand bound by 1 O", "what_changes": "the ligands, or the crystal's form", "about": "These values are gathered from the members' own records, and the series may have further members that aren't given here. A pair of members is compared in the methods that have both. The methods disagree on it if two put it in opposite orders, each by more than any stated margin, and it's otherwise too close to tell if one is within that margin. Signs are counted likewise. A percentage is null where the mean size is within the margin. Agreement between methods doesn't show that they're right.", "quantities": [{"quantity": "the static energy of sublimation, in kJ/mol", "methods_and_checks": ["Plane-wave PAW DFT in VASP 6.6.1, at 520 eV, without spin–orbit coupling. rev-vdW-DF2 relaxed the crystal, with its cell and in its starting symmetry unless a mode at Γ proved clearly unstable, and the free molecule. r²SCAN-D4, r²SCAN+rVV10 and, in all but the dearest crystals, PBE0-D4 are single points on those structures. The compound is taken to stay this crystal and to evaporate whole: melting, other crystal forms, the loss of a ligand and decomposition weren't calculated, so a value doesn't show that it can be sublimed. In a check against measurements, rev-vdW-DF2 met our marks for enthalpies and temperatures, but missed our mark for changes between like compounds. They're mostly halides, carbonyls, cyclopentadienyls and β-diketonates, with no amide or alkoxide. Some vibrations, single points and gases' shapes were redone after its first scores. On 69 measured crystals the enthalpy's mean error was 13% in rev-vdW-DF2, 13% in r²SCAN-D4, 19% in r²SCAN+rVV10 and 11% in PBE0-D4, with biases of +8%, +3%, +17% and +3%. Part of that is the measurements', as two of one compound differ by 13% on average, in the 39 that have several. In rev-vdW-DF2 the change between 92 like pairs was off by 14 kJ/mol (81% of its mean size), with the right sign in 40 of the 53 changes of 10 kJ/mol or more. On 29, the kelvins at which a measured pressure is reached were off by 8%, 12%, 8% and 12%, in that order of methods, and the pressures by a mean 1.0, 1.6, 1.0 and 1.7 powers of ten. For the 16 metal-organics, hypothetical packings included, log10 of the calculated pressure over the measured one averaged +1.2, +1.9, +0.1 and +2.4, and 9 M(acac)3's entropies of sublimation were 12 to 20% too high, which r²SCAN+rVV10's high enthalpies offset. Hypothetical packings were off by 24% in 25 enthalpies and 15% in 6 temperatures, in rev-vdW-DF2. The worst temperature, ZrBr4's, was off by -44%."], "members": [{"member": "Ga(thf)Cl3 (thf is C1CCOC1) in P2_1/m, COD 2201346", "rev-vdW-DF2": 94.7, "r²SCAN-D4": 88.6, "r²SCAN+rVV10": 96.9, "PBE0-D4": 94.1}, {"member": "Ga(C4H10O)Cl3 (C4H10O is CCOCC) in P2_1/c, hypothetical, packed as its analogue in COD 2202575", "rev-vdW-DF2": 91.5, "r²SCAN-D4": 86.5, "r²SCAN+rVV10": 94.2, "PBE0-D4": 89.5}, {"member": "Ga(C3H9OP)Cl3 (C3H9OP is CP(C)(C)=O) in Cc, COD 1528411", "rev-vdW-DF2": 123.1, "r²SCAN-D4": 119.3, "r²SCAN+rVV10": 124.5, "PBE0-D4": 128.8}], "agreement": {"margin": 2.0, "all methods": {"on_each_member's_sign": {"agree": 3, "disagree": 0}, "on_each_pair's_order": {"agree": 3, "disagree": 0}}, "r²SCAN-D4 against rev-vdW-DF2": {"on_each_member's_sign": {"agree": 3, "disagree": 0}, "on_each_pair's_order": {"agree": 3, "disagree": 0}, "mean_difference": -4.97, "mean_absolute_difference_as_percent_of_the_mean_size": 4.8, "mean_absolute_difference_in_changes_between_members_as_percent_of_their_mean_size": 7.3}, "r²SCAN+rVV10 against rev-vdW-DF2": {"on_each_member's_sign": {"agree": 3, "disagree": 0}, "on_each_pair's_order": {"agree": 3, "disagree": 0}, "mean_difference": 2.1, "mean_absolute_difference_as_percent_of_the_mean_size": 2.0, "mean_absolute_difference_in_changes_between_members_as_percent_of_their_mean_size": 4.1}, "PBE0-D4 against rev-vdW-DF2": {"on_each_member's_sign": {"agree": 3, "disagree": 0}, "on_each_pair's_order": {"agree": 3, "disagree": 0}, "mean_difference": 1.03, "mean_absolute_difference_as_percent_of_the_mean_size": 2.7, "mean_absolute_difference_in_changes_between_members_as_percent_of_their_mean_size": 24.4}}}, {"quantity": "the temperature at which the crystal's vapour pressure is 133 Pa, in K", "methods_and_checks": ["Plane-wave PAW DFT in VASP 6.6.1, at 520 eV, without spin–orbit coupling. rev-vdW-DF2 relaxed the crystal, with its cell and in its starting symmetry unless a mode at Γ proved clearly unstable, and the free molecule. r²SCAN-D4, r²SCAN+rVV10 and, in all but the dearest crystals, PBE0-D4 are single points on those structures. The compound is taken to stay this crystal and to evaporate whole: melting, other crystal forms, the loss of a ligand and decomposition weren't calculated, so a value doesn't show that it can be sublimed. Every method shares rev-vdW-DF2's harmonic vibrations. The crystal has no thermal expansion or disorder, which overstates the entropy of sublimation and the pressure. The gas is ideal, with one conformer and any mirror image. Above its melting point the real pressure is the liquid's, which is lower. In a check against measurements, rev-vdW-DF2 met our marks for enthalpies and temperatures, but missed our mark for changes between like compounds. They're mostly halides, carbonyls, cyclopentadienyls and β-diketonates, with no amide or alkoxide. Some vibrations, single points and gases' shapes were redone after its first scores. On 69 measured crystals the enthalpy's mean error was 13% in rev-vdW-DF2, 13% in r²SCAN-D4, 19% in r²SCAN+rVV10 and 11% in PBE0-D4, with biases of +8%, +3%, +17% and +3%. Part of that is the measurements', as two of one compound differ by 13% on average, in the 39 that have several. In rev-vdW-DF2 the change between 92 like pairs was off by 14 kJ/mol (81% of its mean size), with the right sign in 40 of the 53 changes of 10 kJ/mol or more. On 29, the kelvins at which a measured pressure is reached were off by 8%, 12%, 8% and 12%, in that order of methods, and the pressures by a mean 1.0, 1.6, 1.0 and 1.7 powers of ten. For the 16 metal-organics, hypothetical packings included, log10 of the calculated pressure over the measured one averaged +1.2, +1.9, +0.1 and +2.4, and 9 M(acac)3's entropies of sublimation were 12 to 20% too high, which r²SCAN+rVV10's high enthalpies offset. Hypothetical packings were off by 24% in 25 enthalpies and 15% in 6 temperatures, in rev-vdW-DF2. The worst temperature, ZrBr4's, was off by -44%."], "members": [{"member": "Ga(thf)Cl3 (thf is C1CCOC1) in P2_1/m, COD 2201346", "rev-vdW-DF2": 363.0, "r²SCAN-D4": 338.0, "r²SCAN+rVV10": 372.0, "PBE0-D4": 360.0}, {"member": "Ga(C4H10O)Cl3 (C4H10O is CCOCC) in P2_1/c, hypothetical, packed as its analogue in COD 2202575", "rev-vdW-DF2": 341.0, "r²SCAN-D4": 321.0, "r²SCAN+rVV10": 351.0, "PBE0-D4": 333.0}, {"member": "Ga(C3H9OP)Cl3 (C3H9OP is CP(C)(C)=O) in Cc, COD 1528411", "rev-vdW-DF2": 456.0, "r²SCAN-D4": 441.0, "r²SCAN+rVV10": 462.0, "PBE0-D4": 479.0}], "agreement": {"margin": 5.0, "all methods": {"on_each_member's_sign": {"agree": 3, "disagree": 0}, "on_each_pair's_order": {"agree": 3, "disagree": 0}}, "r²SCAN-D4 against rev-vdW-DF2": {"on_each_member's_sign": {"agree": 3, "disagree": 0}, "on_each_pair's_order": {"agree": 3, "disagree": 0}, "mean_difference": -20.0, "mean_absolute_difference_as_percent_of_the_mean_size": 5.2, "mean_absolute_difference_in_changes_between_members_as_percent_of_their_mean_size": 8.7}, "r²SCAN+rVV10 against rev-vdW-DF2": {"on_each_member's_sign": {"agree": 3, "disagree": 0}, "on_each_pair's_order": {"agree": 3, "disagree": 0}, "mean_difference": 8.33, "mean_absolute_difference_as_percent_of_the_mean_size": 2.2, "mean_absolute_difference_in_changes_between_members_as_percent_of_their_mean_size": 3.5}, "PBE0-D4 against rev-vdW-DF2": {"on_each_member's_sign": {"agree": 3, "disagree": 0}, "on_each_pair's_order": {"agree": 3, "disagree": 0}, "mean_difference": 4.0, "mean_absolute_difference_as_percent_of_the_mean_size": 2.9, "mean_absolute_difference_in_changes_between_members_as_percent_of_their_mean_size": 27.0}}}]}